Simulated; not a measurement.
{"formula": "GdAlO3", "space_group": "Pnma", "property": "dielectric response", "method": {"name": "PBEsol perturbation theory, at 0 K, in its magnetic order", "program": "dft", "known_error": "In our tests of PBEsol on magnetic insulators, nearly all with a U, the electronic permittivity was typically 17% above the measured one (17 crystals, whose mean errors ran from 5 to 40%), and the static one typically 15% off, mostly too high, and at worst by about 43% (19, many measured at room temperature)."}, "notes": ["The indices and the reflectance, at normal incidence, hold well below the gap and above the vibrations, and the polarisability is by Clausius and Mossotti's relation. A single permittivity is a mean over directions, and the single index and the reflectance follow from the mean electronic permittivity. The principal indices are listed lowest first, and the birefringence is their spread.", "Tensors have x along a and y in the plane of a and b, and a Born tensor is that of the atom at its site's listed position, with a row for each direction of the field. An element's sites are numbered in the structure's order.", "The listed frequencies are harmonic, at Γ and transverse, with each degenerate set given once. Stability away from Γ wasn't calculated.", "The remaining notes are on the crystal's structure and ground state.", "The gap in r²SCAN is typically 20 to 30% too narrow, by our tests.", "r²SCAN can choose the wrong magnetic order, or give one to a crystal that really has none."], "values": {"static_permittivity": 19.9, "electronic_permittivity": 4.57, "ionic_permittivity": 15.3, "refractive_index": 2.14, "principal_refractive_indices": [2.12, 2.139, 2.154], "birefringence": 0.034, "reflectance_below_the_gap": 0.131, "electronic_polarisability_Å3_per_formula_unit": 6.68, "static_permittivity_tensor": [[20.1, 0, 0], [0, 19.1, 0], [0, 0, 20.5]], "electronic_permittivity_tensor": [[4.57, 0, 0], [0, 4.5, 0], [0, 0, 4.64]], "born_charges_e": [{"site": "Gd", "mean": 4.11, "tensor": [[4.1, 0, -0.03], [0, 3.94, 0], [0.21, 0, 4.28]]}, {"site": "Al", "mean": 2.98, "tensor": [[2.96, -0.11, 0.23], [0.01, 3.0, 0.25], [-0.03, -0.1, 2.98]]}, {"site": "O1", "mean": -2.37, "tensor": [[-2.25, 0, -0.18], [0, -2.34, 0], [-0.33, 0, -2.52]]}, {"site": "O2", "mean": -2.36, "tensor": [[-2.41, 0.05, 0], [0.08, -2.3, -0.11], [-0.03, -0.13, -2.37]]}], "infrared_active_frequencies_cm-1": [125, 127, 198, 202, 204, 250, 323, 332, 363, 367, 399, 415, 425, 426, 428, 454, 476, 480, 530, 535, 607, 618, 635, 638, 647], "permittivity_that_each_adds": [0.09, 0.26, 3.23, 3.39, 3.14, 0.0, 0.03, 0.03, 0.15, 0.17, 0.04, 0.09, 1.41, 1.33, 0.89, 0.51, 0.1, 0.12, 0.02, 0.0, 0.0, 0.12, 0.12, 0.0, 0.07], "other_optical_frequencies_cm-1": [95, 98, 111, 140, 142, 148, 172, 217, 233, 235, 238, 318, 339, 346, 363, 372, 384, 396, 423, 465, 467, 468, 481, 491, 498, 512, 555, 607, 626, 648, 693, 723], "highest_polar_longitudinal_frequency_cm-1": 725}, "measured": ["Measured: static permittivity 19.5."], "structure": {"cell": {"a": 5.307, "b": 7.444, "c": 5.247}, "sites": [["Gd", "4c", 0.0397, 0.25, 0.491], ["Al", "4a", 0, 0, 0], ["O", "4c", 0.4849, 0.25, 0.5742], ["O", "8d", 0.2147, 0.5394, 0.7152]], "relaxed_in": "r²SCAN", "starting_structure": "a measured one from the Crystallography Open Database"}, "ground_state": {"method": "r²SCAN", "program": "dft", "energy_above_hull_meV_per_atom": 0, "magnetic_order": "antiferromagnetic"}, "notes_on_the_results": {"notes": ["Perturbation theory here doesn't take r²SCAN with spin, so the crystal was relaxed again in PBEsol. These results are for that crystal, and the structure that is given is the one from which it began. The new cell is 0.6% smaller, and its gap on the k-mesh is 3.49 eV.", "Of the 15.3 that the ions add to the mean permittivity, 3.39 comes from the vibration at 202 cm⁻¹ (kinetic energy 51% O, 31% Gd and 18% Al), 3.23 from that at 198 cm⁻¹ (54% O, 30% Gd and 16% Al) and 3.14 from that at 204 cm⁻¹ (48% O, 33% Gd and 18% Al). The lowest vibration that adds 0.1 or more is at 127 cm⁻¹ (90% Gd), and adds 0.26. The polar vibrations' mean frequency, weighted by what each adds and taken over inverse squares, is 231 cm⁻¹.", "The lowest optical vibration's kinetic energy is 95% Gd, and the highest one's 100% O.", "The structure's symmetry forbids piezoelectricity."]}, "run_times": {"this_property": ["PBEsol single point, 2 runs (20 atoms, spin-polarised): 57 s (54 k-points) and 2.0 min (200 k-points) on 4 vCPUs (Intel Xeon).", "PBEsol relaxation (20 atoms, 54 k-points, spin-polarised, 7 steps): 70 s on 16 vCPUs (Intel Xeon).", "PBEsol single point with band energies, 3 runs (20 atoms, 200 k-points, spin-polarised): from 23 s (bands at 21 k-points) to 51 s (bands at 81 k-points) on 16 vCPUs, summing to 1.9 min.", "PBEsol DFPT Γ-point phonons, permittivity and Born charges with their ground state (20 atoms, 54 k-points, 96-point k-mesh for the field's response in a reduced basis, spin-polarised): 7.3 min on 16 vCPUs (Intel Xeon).", "Together these used 3.0 vCPU-hours."]}}